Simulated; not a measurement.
{"property": "hyperfine couplings of a paramagnetic defect, as ESR and ENDOR would see them", "host": "β-Ga₂O₃", "formula": "Ga2O3", "defect": "Ti on a site of Ga next to Zn on a site of Ga", "symbol": "Ti_Ga–Zn_Ga", "charge": 1, "spin_S": "1/2", "lies_on": "site 1 of Ga's 2 kinds (4 O at a mean 1.84 Å in the crystal) and site 2 of Ga's 2 kinds (6 O at a mean 2.00 Å in the crystal)", "method": "Every coupling is calculated by DFT, and not measured, in the plane-wave PAW program VASP 6.6.1 (a patched build), with the tensors as in Szász, Hornos, Marsman and Gali (Phys. Rev. B 88, 075202). Each is under its method's name: the screened hybrid HSE06; DD-PBE0, an unscreened hybrid with a share of 1/ε∞ = 0.265 of exact exchange (with ε∞ from r²SCAN in our DFT code); the meta-GGA r²SCAN; or the GGA PBEsol. With less exact exchange a trapped carrier tends to spread further. The cell has 170 sites, on r²SCAN's lattice from our DFT code, with the Γ point alone, a cutoff of 405 eV and the PAW files Ga_d_GW, O, Ti_sv and Zn_GW. The starting structure and the spin came from an earlier search over sites, shapes and spins, in r²SCAN and HSE06 in our DFT code. HSE06 relaxed it at that spin, aiming at forces under 0.05 eV/Å. Each method was then made self-consistent at that one structure and spin, from HSE06's orbitals. The contact term includes VASP's perturbative term for the core's polarisation at O and Ti, which VASP finds with a GGA's potential in every method. It leaves out the frozen core's polarisation at Ga and Zn. The calculation is scalar-relativistic, with no spin–orbit coupling, and so has no g shift and no orbital term. It has no vibrations either. Nuclear spins, moments and abundances are from EasySpin's table, after Stone (IAEA INDC(NDS)-0658 and 0650). For Zn the quadrupole moment is from Stone's later table (INDC(NDS)-0833).", "lab_check": "For nuclei other than transition-metal guests' own, the method passed its check against 73 measured couplings of 45 centres: HSE06's median error in a coupling's size was 7%, with 65 within 30%. DD-PBE0's was 7%, r²SCAN's 10% and PBEsol's 19%. HSE06's median error in 16 measured quadrupole couplings' sizes was 8%, and 58 of 71 centres had the point group of their source's model. Signs weren't checked, and many of the measured values were read from abstracts or from others' tables. Another 8 measured centres have no finished calculation.", "known_error": "In tests in HSE06 on a few centres, the largest coupling of the atom with the most spin changed by up to 7% in a cell twice as large (5 centres, in SiC, AlN, Si₃N₄ and HfO₂), by up to 3% with a higher cutoff and finer grids (9 centres), and by under 1% when relaxed further (10). In the first two of those tests, weaker couplings changed by up to 11% and 6%. All of those were at the Γ point. For five more centres in smaller cells of InGaZnO₄, In₂O₃ and ZnO, three of them at a mean-value point, the higher cutoff and finer grids changed none by over 4%. In narrower gaps the spin reaches further, and the errors are larger: for Se⁺ in Si, in PBEsol, 512 sites on a mesh changed the nearest Si's coupling by about 20%, and a weaker one by over a factor of two. Each PAW file was tested on a few small radicals or free ions, against all-electron X2C in PySCF in the same functional, with the coupling's operator by our own code. Each isotope below has VASP's error in a for the worst test with s-like spin, and for the worst with pure p or d spin, whose a comes from polarisation alone, where there was such a test. Those errors are percentages of the all-electron HSE06 value, and a positive one lies on the side away from zero. With p or d spin, much of r²SCAN's and PBEsol's difference from HSE06 in a is this error in the core's treatment, so b and the atoms' spins compare the functionals more fairly. The field gradients weren't tested in that way. Quadrupole couplings of B, Zn, Ga, Ge and In may be somewhat off. Searching 61 defects again, with three times the random moves, found a lower state at 7 of their 183 stable charges (4%).", "definitions": "Couplings are for H = S·A·I, with the state's whole spin S, and include the sign of the isotope's magnetic moment. The isotropic part a is the contact term. The axial part b is half of the dipolar principal value of largest size, so an axial tensor has a + 2b along its axis and a − b across it. At g = 2, 28.0 MHz splits a line by 1 mT. Vzz is the electric field gradient's principal value of largest size, and η is |Vxx − Vyy|/|Vzz|. In the methods other than HSE06, b and Vzz are from the principal values whose axes lie nearest to HSE06's. An atom's spin is the net spin, in electrons, of all the space that is nearer to it than to any other atom, so a vacancy's is shared among its neighbours. The parts by angular momentum are those within its PAW sphere, which misses much of a diffuse orbital and can take in some of a neighbour's. Places are in Å from the defect's middle. They and the axes are in the Cartesian frame of the primitive cell below. A small v is a vacancy.", "structure_in_HSE06": {"in_words": "One Ti lies on a 6-fold site of Ga, with 6 O at 1.81 to 2.14 Å. One Zn lies on a 4-fold site of Ga, with 4 O at 1.90 to 1.99 Å. Those two atoms are 3.26 Å apart.", "atoms_as_element_x_y_z_spin": ["Ti 0.02 -0.72 1.46 0.00", "Zn -0.02 0.72 -1.46 0.00", "O 0.33 0.75 0.45 0.00", "O 0.33 -2.22 0.37 0.00", "O -1.14 -0.79 -1.68 0.00", "O 1.34 0.78 -2.78 0.00", "O -1.89 -0.74 1.21 0.00", "O -1.08 2.37 -1.84 0.73", "O 1.90 -0.74 2.20 0.00", "O -0.15 0.77 2.97 0.00", "O -0.15 -2.24 2.95 0.00", "O -0.55 2.31 -4.21 0.22"]}, "spin_on_all_atoms_by_element": {"HSE06": {"Ga": -0.02, "O": 1.02, "Ti": 0.0, "Zn": 0.0}, "DD-PBE0": {"Ga": -0.02, "O": 1.02, "Ti": 0.0, "Zn": 0.0}, "r²SCAN": {"Ga": -0.02, "O": 1.02, "Ti": 0.0, "Zn": 0.01}, "PBEsol": {"Ga": -0.02, "O": 1.0, "Ti": 0.0, "Zn": 0.01}}, "isotopes": {"⁶⁷Zn": {"I": "5/2", "γ/2π_MHz/T": 2.669, "Q_barn": 0.122, "natural_abundance_percent": 4.1, "tests_on_radicals": {"with s-like spin": {"all_electron_a_in_HSE06_MHz": 577, "VASP's_error_percent": {"HSE06": -2, "r²SCAN": -1, "PBEsol": 0}}, "VASP's_error_in_b_in_HSE06_percent": 3}}, "⁴⁷Ti": {"I": "5/2", "γ/2π_MHz/T": -2.404, "Q_barn": 0.302, "natural_abundance_percent": 7.44, "tests_on_radicals": {"with pure d spin": {"all_electron_a_in_HSE06_MHz": 54.8, "VASP's_error_percent": {"HSE06": 21, "r²SCAN": -7}}, "with s-like spin": {"all_electron_a_in_HSE06_MHz": -40.1, "VASP's_error_percent": {"HSE06": -18, "r²SCAN": 28, "PBEsol": -20}}, "VASP's_error_in_b_in_HSE06_percent": 6}}, "¹⁷O": {"I": "5/2", "γ/2π_MHz/T": -5.774, "Q_barn": -0.0256, "natural_abundance_percent": 0.038, "tests_on_radicals": {"with s-like spin": {"all_electron_a_in_HSE06_MHz": -275, "VASP's_error_percent": {"HSE06": 3, "r²SCAN": 15, "PBEsol": 6}}, "with pure p spin": {"all_electron_a_in_HSE06_MHz": -58.8, "VASP's_error_percent": {"HSE06": 5, "r²SCAN": 69, "PBEsol": 19}}, "VASP's_error_in_b_in_HSE06_percent": 2}}, "⁶⁹Ga": {"I": "3/2", "γ/2π_MHz/T": 10.248, "Q_barn": 0.171, "natural_abundance_percent": 60.108, "tests_on_radicals": {"with s-like spin": {"all_electron_a_in_HSE06_MHz": 1783, "VASP's_error_percent": {"HSE06": -1, "r²SCAN": -3, "PBEsol": 0}}, "with pure p spin": {"all_electron_a_in_HSE06_MHz": -310, "VASP's_error_percent": {"HSE06": 22, "r²SCAN": 31, "PBEsol": 5}}, "VASP's_error_in_b_in_HSE06_percent": -2}}}, "about_the_shells": "No symmetry was imposed on the runs. The approximate point group has those of the crystal's operations that keep the nearby atoms within 0.07 Å (0.2 Å in a flexible network, if its bonds match), and the main spins and their couplings within 15%, in HSE06 or on a mesh if one was run. Spins and tensors are averaged over it, since the supercell and its k-point often have less symmetry than the defect. Where they split like nuclei by more than that, the group found is too low. A shell is the nuclei of one element that lie about as far from the defect's middle and whose principal values match within about 5% of the largest, by symmetry or by chance. Its values are their mean, and its place, neighbours and axis are those of one of them. Only the defect's own atoms, those with the most spin and the most strongly coupled are given, and none that lies nearly as close to the defect's image in the next cell. The values are for one frozen structure, whose spin can be gathered on fewer atoms than ESR finds. A real centre that hops or tunnels between like distortions shows their average, and one on another of the host's sites may differ.", "approximate_point_group": "C1", "shells": [{"nucleus": "⁶⁷Zn", "count": 1, "role": "the defect's own", "place_Å": "-0.02 0.72 -1.46", "from_the_nearest_atom_with_the_most_spin_Å": 1.99, "neighbours": "4 O at 1.90 to 1.99 Å", "spin_on_each_atom": {"HSE06": 0.003, "DD-PBE0": 0.003, "r²SCAN": 0.009, "PBEsol": 0.012}, "spin_in_its_sphere_in_HSE06": {"s": -0.003, "p": -0.005, "d": 0.01}, "isotropic_a_MHz": {"HSE06": -10.5, "DD-PBE0": -10.5, "r²SCAN": -10.9, "PBEsol": -9.91}, "axial_b_MHz": {"HSE06": -1.16, "DD-PBE0": -1.13, "r²SCAN": -1.76, "PBEsol": -1.97}, "principal_values_in_HSE06_MHz": [-12.8, -9.49, -9.21], "axis_of_b_in_HSE06": "0.66 0.73 0.16", "quadrupole_coupling_eQVzz/h_MHz": {"HSE06": 17.3, "DD-PBE0": 17.5, "r²SCAN": 16.4, "PBEsol": 15.3}, "η_in_HSE06": 0.76}, {"nucleus": "⁴⁷Ti", "count": 1, "role": "the defect's own", "place_Å": "0.02 -0.72 1.46", "from_the_nearest_atom_with_the_most_spin_Å": 4.65, "neighbours": "6 O at 1.81 to 2.14 Å", "spin_on_each_atom": {"HSE06": 0.0, "DD-PBE0": 0.0, "r²SCAN": -0.001, "PBEsol": 0.0}, "isotropic_a_MHz": {"HSE06": -0.06, "DD-PBE0": -0.05, "r²SCAN": 0.01, "PBEsol": 0.03}, "core's_part_of_a_in_HSE06_MHz": -0.03, "axial_b_MHz": {"HSE06": -0.04, "DD-PBE0": -0.04, "r²SCAN": -0.04, "PBEsol": -0.05}, "principal_values_in_HSE06_MHz": [-0.14, -0.03, 0.0], "quadrupole_coupling_eQVzz/h_MHz": {"HSE06": 28.6, "DD-PBE0": 28.7, "r²SCAN": 28.6, "PBEsol": 28.7}, "η_in_HSE06": 0.81}, {"nucleus": "¹⁷O", "count": 1, "role": "the one with the most spin in HSE06", "place_Å": "-1.08 2.37 -1.84", "neighbours": "2 Ga at 1.91 to 2.04 Å and 1 Zn at 1.99 Å", "spin_on_each_atom": {"HSE06": 0.727, "DD-PBE0": 0.741, "r²SCAN": 0.626, "PBEsol": 0.506}, "spin_in_its_sphere_in_HSE06": {"s": 0.014, "p": 0.604}, "isotropic_a_MHz": {"HSE06": -68.1, "DD-PBE0": -69.4, "r²SCAN": -96.1, "PBEsol": -34.2}, "core's_part_of_a_in_HSE06_MHz": 97.4, "axial_b_MHz": {"HSE06": -113, "DD-PBE0": -115, "r²SCAN": -98.3, "PBEsol": -77.8}, "principal_values_in_HSE06_MHz": [-294, 45.4, 44.7], "axis_of_b_in_HSE06": "-0.26 0.01 0.97", "quadrupole_coupling_eQVzz/h_MHz": {"HSE06": -9.91, "DD-PBE0": -10.2, "r²SCAN": -7.58, "PBEsol": -4.57}, "η_in_HSE06": 0.3}, {"nucleus": "¹⁷O", "count": 1, "place_Å": "-0.55 2.31 -4.21", "from_the_nearest_atom_with_the_most_spin_Å": 2.43, "neighbours": "3 Ga at 1.87 to 2.01 Å", "spin_on_each_atom": {"HSE06": 0.217, "DD-PBE0": 0.209, "r²SCAN": 0.242, "PBEsol": 0.241}, "spin_in_its_sphere_in_HSE06": {"s": 0.007, "p": 0.192}, "isotropic_a_MHz": {"HSE06": -47.6, "DD-PBE0": -48.1, "r²SCAN": -53.8, "PBEsol": -30.1}, "core's_part_of_a_in_HSE06_MHz": 31.5, "axial_b_MHz": {"HSE06": -36.9, "DD-PBE0": -35.7, "r²SCAN": -40.1, "PBEsol": -38.3}, "principal_values_in_HSE06_MHz": [-121, -10.7, -10.6], "axis_of_b_in_HSE06": "-0.23 0.02 0.97", "quadrupole_coupling_eQVzz/h_MHz": {"HSE06": 1.49, "DD-PBE0": 1.62, "r²SCAN": 1.07, "PBEsol": 1.31}, "η_in_HSE06": 0.05}, {"nucleus": "⁶⁹Ga", "count": 1, "place_Å": "-0.02 3.89 -1.39", "from_the_nearest_atom_with_the_most_spin_Å": 1.91, "neighbours": "4 O at 1.81 to 1.91 Å", "spin_on_each_atom": {"HSE06": -0.006, "DD-PBE0": -0.006, "r²SCAN": -0.006, "PBEsol": -0.003}, "spin_in_its_sphere_in_HSE06": {"s": -0.004, "p": -0.008, "d": 0.003}, "isotropic_a_MHz": {"HSE06": -64.3, "DD-PBE0": -64.2, "r²SCAN": -64.6, "PBEsol": -51.8}, "axial_b_MHz": {"HSE06": -1.03, "DD-PBE0": -1.03, "r²SCAN": -1.27, "PBEsol": -1.24}, "principal_values_in_HSE06_MHz": [-66.4, -64.0, -62.5], "axis_of_b_in_HSE06": "0.06 1.00 0.01", "quadrupole_coupling_eQVzz/h_MHz": {"HSE06": 31.1, "DD-PBE0": 31.5, "r²SCAN": 27.6, "PBEsol": 24.8}, "η_in_HSE06": 0.69}, {"nucleus": "⁶⁹Ga", "count": 1, "place_Å": "-3.10 2.31 -2.05", "from_the_nearest_atom_with_the_most_spin_Å": 2.04, "neighbours": "6 O at 1.93 to 2.07 Å", "spin_on_each_atom": {"HSE06": -0.006, "DD-PBE0": -0.006, "r²SCAN": -0.006, "PBEsol": -0.004}, "spin_in_its_sphere_in_HSE06": {"s": -0.003, "p": -0.005}, "isotropic_a_MHz": {"HSE06": -47.1, "DD-PBE0": -46.6, "r²SCAN": -48.5, "PBEsol": -42.3}, "axial_b_MHz": {"HSE06": -0.15, "DD-PBE0": -0.14, "r²SCAN": -0.39, "PBEsol": -0.18}, "principal_values_in_HSE06_MHz": [-47.4, -47.0, -46.8], "axis_of_b_in_HSE06": "0.84 0.50 0.20", "quadrupole_coupling_eQVzz/h_MHz": {"HSE06": 11.1, "DD-PBE0": 11.2, "r²SCAN": 10.1, "PBEsol": 9.9}, "η_in_HSE06": 0.93}, {"nucleus": "⁶⁹Ga", "count": 1, "place_Å": "-1.50 0.77 -4.69", "from_the_nearest_atom_with_the_most_spin_Å": 3.29, "neighbours": "4 O at 1.83 to 1.87 Å", "spin_on_each_atom": {"HSE06": -0.002, "DD-PBE0": -0.002, "r²SCAN": -0.002, "PBEsol": -0.001}, "spin_in_its_sphere_in_HSE06": {"s": -0.002, "p": -0.003, "d": 0.001}, "isotropic_a_MHz": {"HSE06": -26.6, "DD-PBE0": -25.7, "r²SCAN": -32.9, "PBEsol": -28.5}, "axial_b_MHz": {"HSE06": 0.48, "DD-PBE0": 0.47, "r²SCAN": 0.68, "PBEsol": 0.78}, "principal_values_in_HSE06_MHz": [-27.4, -26.7, -25.6], "axis_of_b_in_HSE06": "-0.12 0.23 0.97", "quadrupole_coupling_eQVzz/h_MHz": {"HSE06": 19.4, "DD-PBE0": 19.4, "r²SCAN": 19.0, "PBEsol": 18.7}, "η_in_HSE06": 0.75}, {"nucleus": "⁶⁹Ga", "count": 1, "place_Å": "-1.51 3.84 -4.69", "from_the_nearest_atom_with_the_most_spin_Å": 3.24, "neighbours": "4 O at 1.82 to 1.87 Å", "spin_on_each_atom": {"HSE06": -0.003, "DD-PBE0": -0.003, "r²SCAN": -0.003, "PBEsol": -0.002}, "spin_in_its_sphere_in_HSE06": {"s": -0.001, "p": -0.003, "d": 0.001}, "isotropic_a_MHz": {"HSE06": -25.1, "DD-PBE0": -24.2, "r²SCAN": -31.3, "PBEsol": -26.7}, "axial_b_MHz": {"HSE06": 0.55, "DD-PBE0": 0.55, "r²SCAN": 0.73, "PBEsol": 0.76}, "principal_values_in_HSE06_MHz": [-25.9, -25.5, -24.0], "axis_of_b_in_HSE06": "-0.17 -0.19 0.97", "quadrupole_coupling_eQVzz/h_MHz": {"HSE06": 18.6, "DD-PBE0": 18.5, "r²SCAN": 18.2, "PBEsol": 17.9}, "η_in_HSE06": 0.94}], "agreement_between_methods": {"about": "Each is against HSE06. The overlap is 1 − Σ|s − s′|/Σ(|s| + |s′|) over all atoms, and is 1 where their spins are the same. The counts and the mean are over the shells above that have a principal value of 5 MHz or more in HSE06, and the mean is of the changes' sizes, in the principal value whose axis lies nearest to that of HSE06's largest. DD-PBE0 has nearly HSE06's share of exact exchange in this host, so their agreement is little test.", "DD-PBE0": {"overlap_of_the_atoms'_spins": 0.99, "shells_with_the_same_sign_of_a": "7 of 7", "same_strongest_shell": true, "mean_change_in_the_largest_principal_value_percent": 2}, "r²SCAN": {"overlap_of_the_atoms'_spins": 0.9, "shells_with_the_same_sign_of_a": "7 of 7", "same_strongest_shell": true, "mean_change_in_the_largest_principal_value_percent": 11}, "PBEsol": {"overlap_of_the_atoms'_spins": 0.79, "shells_with_the_same_sign_of_a": "7 of 7", "same_strongest_shell": true, "mean_change_in_the_largest_principal_value_percent": 15}}, "host_crystal": {"space_group": "C2/m", "primitive_cell_Å": ["0.0000 3.0398 0.0000", "-1.3888 0.0000 5.6410", "6.1283 -1.5199 0.0022"], "supercell_matrix": [[-2, -2, -1], [-4, 1, 0], [1, -1, -2]], "nearest_image_Å": 12.6}, "run_times": ["a rough start in PBEsol or PBEsol+U, an HSE06 relaxation, and the couplings in HSE06 and then in the three other methods, in VASP (170 atoms): 6,087 s on 32 vCPUs (Intel Xeon)."]}